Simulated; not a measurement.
{"formula": "MgTaNi14", "space_group": "P4/mmm", "property": "magnetocrystalline anisotropy and orbital moments", "method": {"name": "r²SCAN with spin–orbit coupling, in the projected form, by second variation, summed by tetrahedra, without the spins' canting", "program": "dft", "known_error": "On 20 ferromagnetic metals in our tests, given their measured structures and orders, it had the measured easy direction for 16 and the anisotropy constant within a factor of two for 10, but another order can reverse its sign. r²SCAN has no unique form for spins that can tilt. On 60 random magnets with small cells, in the DFT code but with smearing, older PAW data and coarser k-meshes, the spin–orbit part in its multicollinear form, which we trust less, differed from the projected form's by a median of 21%, and had the other sign for 6."}, "notes": ["The anisotropy field is 2K/M, the magnetic hardness is √(K/μ₀M²), and the bound on the energy product is for a coercivity as large as that field.", "With so heavy an element, second variation can be a third off a self-consistent result.", "The anisotropy is for 0 K, and includes the dipolar energy. We haven't tested the orbital moments against measurements.", "An element's sites are numbered as they come in the structure.", "The remaining notes are on the crystal's structure and ground state.", "r²SCAN can give a metal moments that are too large, or that the real one lacks, and can choose the wrong order."], "structure": {"cell": {"a": 5.025, "c": 7.096}, "sites": [["Mg", "1a", 0, 0, 0], ["Ta", "1c", 0.5, 0.5, 0], ["Ni", "1b", 0, 0, 0.5], ["Ni", "1d", 0.5, 0.5, 0.5], ["Ni", "2e", 0, 0.5, 0.5], ["Ni", "2f", 0, 0.5, 0], ["Ni", "8r", 0.251, 0.251, 0.2611]], "relaxed_in": "r²SCAN", "starting_structure": "a calculated one from the Alexandria database"}, "values": {"anisotropy_constant_MJ_per_m3": 0.47, "anisotropy_energy_meV_per_magnetic_atom": 0.044, "easy_axis": "c", "direction_is_clear_of_the_k_point_error": true, "anisotropy_field_T": 2.5, "magnetic_hardness_parameter": 1.64, "bound_on_the_energy_product_kJ_per_m3": 44, "spin_magnetisation_T": 0.47, "orbital_moments_μB": {"spins along c": {"Ta": 0.002, "Ni1": 0.078, "Ni2": 0.089, "Ni3": 0.046, "Ni4": 0.009, "Ni5": 0.04}, "spins along a": {"Ta": -0.002, "Ni1": 0.083, "Ni2": 0.084, "Ni3": 0.05, "Ni4": 0.014, "Ni5": 0.034}}}, "ground_state": {"method": "r²SCAN", "program": "dft", "energy_above_hull_meV_per_atom": 43, "magnetic_order": "ferromagnetic"}, "notes_on_the_results": {"notes": ["Spin–orbit coupling is added to the collinear state by second variation. In r²SCAN the spin moments within atomic spheres are Ta −0.11, Ni1 0.84, Ni2 1.03, Ni3 0.77, Ni4 0.22, Ni5 0.54 μB.", "The easy axis is c. Spins at right angles to it, along a, cost 0.044 meV per magnetic atom more, so K = 0.47 MJ/m³, to within about 0.10 from the k-points and how they are summed.", "In meV per magnetic atom, the energy along a less that along c is made of +0.0280 from spin–orbit coupling in second variation with smearing, +0.0183 from removing the smearing and −0.0025 from the dipolar fields between the atoms (without a sample's shape). Half the change in each element's spin–orbit energy is Mg +0.0000, Ta +0.0007, Ni +0.0288. That splits what two elements cause together equally between them, and would add up to the first part if second order were exact. The shares leave out what removing the smearing adds, so they are at best a rough guide to which element causes the anisotropy.", "Orbital moments are means over a site's atoms, projected on orthogonalised (Löwdin) atomic orbitals, in second variation, and positive where parallel to the atom's spin.", "The dipolar part is summed over the spin density of the run without spin–orbit coupling. It leaves out each atom's field on itself, taking an atom to be all the points that lie nearest to it.", "In its projected form, r²SCAN sees the spin density only along the direction that is being tested, so a tilt of the spins away from that direction has no exchange field. Symmetry lets the spins cant when they lie along some of these directions. The projected form leaves out the energy of that canting, which can exceed the whole anisotropy, and reverse its sign.", "The finest k-mesh has 5,832 points. The directions' energies are summed on it by tetrahedra, which have no smearing but converge more slowly with the k-mesh. The density, the spin and orbital moments and the elements' shares have a Gaussian smearing of 0.1 eV. The PAW data and the cutoff, of 528 eV, are the defaults of the DFT code."]}, "run_times": {"this_property": ["r²SCAN single point (16 atoms, 216 k-points, spin-polarised): 25 s on 8 vCPUs (Intel Xeon).", "NumPy and SciPy, dipolar sum over the spin density: 5 s on 8 vCPUs (Intel Xeon).", "r²SCAN single point with force-theorem magnetic anisotropy, continued from the converged state, 2 runs (16 atoms, 216 k-points, spin-polarised): 4.6 min (1,728-point k-mesh for the non-self-consistent bands) and 11 min (5,832-point k-mesh for the non-self-consistent bands) on 8 vCPUs (Intel Xeon).", "Together these used 2.2 vCPU-hours."]}}